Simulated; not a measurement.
{"formula": "Sc5TiZn6", "space_group": "Cmmm", "property": "plasma frequency and Fermi velocity", "method": {"name": "r²SCAN", "program": "The DFT code and BoltzTraP2 26.3.1", "known_error": "In our tests on 28 metals, its plasma frequencies missed the measured ones by 13% in the median and were mostly too high, most of all in the magnets Fe and FeSn, at 1.7 and 2.6 times the measured."}, "notes": ["BoltzTraP2 interpolated the bands from 15588 irreducible k-points. The sums over the Fermi surface are at 300 K, without spin–orbit coupling, averaged over magnetic domains. The plasma frequency is Drude's, unscreened. All electrons are taken to have one mean free path λ, which isn't calculated. Correlations that make electrons heavier are left out.", "These are the figures of the magnetic order that is given, and can change much with that order.", "The remaining notes are on the crystal's structure and ground state.", "r²SCAN can give a metal moments that are too large, or that the real one lacks, and can choose the wrong order."], "structure": {"cell": {"a": 4.667, "b": 13.994, "c": 6.603}, "sites": [["Sc", "2a", 0, 0, 0], ["Sc", "4i", 0, 0.3307, 0], ["Sc", "4j", 0, 0.3376, 0.5], ["Ti", "2d", 0, 0, 0.5], ["Zn", "4l", 0, 0.5, 0.2478], ["Zn", "8n", 0, 0.1645, 0.2567]], "relaxed_in": "r²SCAN", "starting_structure": "a calculated one from the Alexandria database"}, "values": {"plasma_frequency_eV": 3.2, "rms_fermi_velocity_1e5_m_per_s": 3.27, "resistivity_times_mean_free_path_1e-16_ohm_m2": 17.4, "lowest_plasma_frequency_eV": 2.97, "highest_plasma_frequency_eV": 3.34, "resistivity_times_mean_free_path_along_best_axis_1e-16_ohm_m2": 15.8, "resistivity_times_mean_free_path_along_worst_axis_1e-16_ohm_m2": 20.2}, "ground_state": {"method": "r²SCAN", "program": "dft", "energy_above_hull_meV_per_atom": 15, "magnetic_order": "antiferromagnetic"}, "notes_on_the_results": {"notes": ["The plasma frequency is 3.34 eV along a, 3.26 along b and 2.97 along c, with a root mean square of 3.20. On their own k-mesh, these sums have 0.66 states per eV and atom at the Fermi level.", "The resistivity times λ is 15.8 × 10⁻¹⁶ Ω m² along a, 16.7 along b and 20.2 along c, with a harmonic mean of 17.4."]}, "run_times": {"this_property": ["r²SCAN single point with band energies, 55 runs (24 atoms, 240 k-points, spin-polarised): from 60 s (bands at 56 k-points) to 6.8 min (bands at 575 k-points) on 16 vCPUs, summing to 2.9 h.", "BoltzTraP2, band interpolation and Boltzmann transport, 5 runs (24 atoms): from 3 s (26 bands, 56 irreducible k-points) to 58 s (28 bands, 2,670 irreducible k-points) on 4 vCPUs (AMD EPYC), summing to 87 s.", "BoltzTraP2, band interpolation and Boltzmann transport, 2 runs (24 atoms, 28 bands): 4.6 min (7,476 irreducible k-points) and 15 min (15,588 irreducible k-points) on 32 vCPUs.", "Together these used 57 vCPU-hours."]}}